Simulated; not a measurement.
{"formula": "Hf2FeAl3", "space_group": "P6_3/mmc", "property": "electric field gradients and quadrupole couplings", "method": {"name": "r²SCAN", "program": "dft", "known_error": "In our tests on 74 crystals, none a known magnet or with a U, 83 quadrupole couplings lay typically 10% from the measured ones, but small ones can be far off, and in four salts with nearly degenerate d orbitals Fe's Mössbauer splittings were mostly 1.6 to 3 times too large."}, "notes": ["The gradients are for atoms at rest. Vzz is the tensor's principal value of largest size. A coupling is the size of eQVzz/h, for the isotope's tabulated quadrupole moment Q (Stone, IAEA, INDC(NDS)-0833, 2021).", "Spin–orbit coupling is left out, which can move the gradients at and beside Hf. In our tests it moved some heavy elements' by next to nothing, and Bi's in Bi₂Se₃ by over half.", "The remaining notes are on the crystal's structure and ground state.", "r²SCAN can give a metal moments that are too large, or that the real one lacks, and can choose the wrong order."], "caution": "Some of these results are doubtful; see the notes after them.", "values": {"sites": {"Hf": {"Vzz_1e21_V_per_m2": -1.21, "asymmetry": 0.82, "isotope": "177Hf", "quadrupole_coupling_size_MHz": 98.6, "highest_NQR_line_MHz": 19.6}, "Fe": {"Vzz_1e21_V_per_m2": 1.73, "asymmetry": 0.67}, "Al": {"Vzz_1e21_V_per_m2": -1.58, "asymmetry": 0.14, "Vzz_axis": "along c", "isotope": "27Al", "quadrupole_coupling_size_MHz": 5.61, "highest_NQR_line_MHz": 1.68}}}, "structure": {"cell": {"a": 5.204, "c": 8.403}, "sites": [["Hf", "4f", "1/3", "2/3", 0.059], ["Fe", "2a", 0, 0, 0], ["Al", "6h", 0.8332, 0.6664, 0.25]], "relaxed_in": "r²SCAN", "starting_structure": "a calculated one from the Alexandria database"}, "ground_state": {"method": "r²SCAN", "program": "dft", "energy_above_hull_meV_per_atom": 0, "magnetic_order": "antiferromagnetic"}, "notes_on_the_results": {"notes": ["By Löwdin's projections, Al's p orbital along the axis of Vzz holds 0.98 electrons, and the two across it 0.77 each on average. These counts move charge from anions to cations, so they compare only between sites with like neighbours, and to about 0.03 electron. In our tests such counts followed large changes of a gradient, but not always those of about 10%.", "At Hf and Fe, a coarser mesh of k-points may change the gradient by up to a quarter, or by 0.04 × 10²¹ V/m² where it is small.", "The gradients are those of the magnetic state, whose order, uneven filling of the orbitals or slight distortion can give a site a gradient or an asymmetry that the structure's symmetry forbids. Where it makes a site's atoms differ, the largest is given. Vzz runs from −1.58 to −1.52 at Al. An NQR line leaves out the hyperfine field of that order, which would split it.", "Where the asymmetry is near 1, Vzz's sign and axis say little.", "The remaining notes are on the crystal's structure and ground state.", "A non-collinear magnetic order, of which none was calculated, is likely to be lower.", "In its magnetic order, a distortion shifts atoms by up to 0.01 Å, which is averaged out in the structure that is given."]}, "run_times": {"this_property": ["r²SCAN single point with electric field gradients, 2 runs (24 atoms, spin-polarised): 65 s (224 k-points) and 1.8 min (504 k-points) on 16 vCPUs (AMD EPYC).", "r²SCAN single point (24 atoms, 224 k-points, spin-polarised): 72 s on 16 vCPUs (AMD EPYC).", "Together these used 65 vCPU-minutes."]}}